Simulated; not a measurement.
{"formula": "KMnScS3", "space_group": "Cmcm", "property": "orbital make-up of the electronic states", "method": {"name": "r²SCAN, with Löwdin's projections of the states", "program": "our DFT code", "known_error": "In our tests on 61 crystals, our DFT code and VASP agreed within 0.05 eV on a centre and 1 point on a share nine times in ten, but another choice of orbitals often changes a share by 10 to 60% of itself, and typically moves a centre by 0.1 eV, or by 0.3 for an early metal's d and 0.7 for a metal's p."}, "notes": ["Our DFT code projects the states on free atoms' orbitals, made orthogonal by Löwdin's method, and our own script averages over energy, so counts and shares are approximate.", "A shell's centre is the mean energy of the middle 80% of its filled states, over all its element's atoms, and its marks are the means around their 10% and 90% points. Its count includes its share of the bonds, so a formally empty shell has one too.", "Energies are from the valence-band top, and states are counted down to −12 eV, or −17 for K 3p, Sc 3d and S 3p. A shell may have gaps between its marks, so its centre is a mean and needn't be a level. Weight in a distant band can pull a mark far out, and the centre too.", "The shares of the highest filled and the lowest empty state are means over any states that are degenerate with them. Those within 0.3 eV can differ, since a flatter band nearby can outweigh that state.", "The rest of the states lies in shells that aren't named, such as most elements' outer s, or in no orbital, as between the atoms. Most metals' empty p shells aren't projected on, so their neighbours' counts and shares take in part of that weight.", "The d shell of Sc is wide enough to take in part of the neighbours' states, so its weight in the filled states can be too high.", "The remaining notes are on the crystal's structure and ground state.", "r²SCAN can choose the wrong magnetic order, or give one to a crystal that really has none."], "caution": "The crystal's structure or ground state is in some doubt; see the notes after the results.", "structure": {"cell": {"a": 3.839, "b": 14.19, "c": 10.159}, "sites": [["K", "4c", 0, 0.2587, 0.25], ["Mn", "4c", 0, 0.5376, 0.25], ["Sc", "4a", 0, 0, 0], ["S", "4c", 0, 0.9401, 0.25], ["S", "8f", 0, 0.3804, 0.5524]], "relaxed_in": "r²SCAN", "starting_structure": "a calculated one from the Alexandria database"}, "values": {"filled_shells": {"K 3p": {"electrons_per_atom": 6.0, "centre_eV": -13.56, "lower_mark_eV": -13.7, "upper_mark_eV": -13.3}, "Mn 3d": {"electrons_per_atom": 5.4, "centre_eV": -2.41, "lower_mark_eV": -4.0, "upper_mark_eV": -0.5}, "Sc 3d": {"electrons_per_atom": 1.6, "centre_eV": null, "lower_mark_eV": null, "upper_mark_eV": -0.8}, "S 3p": {"electrons_per_atom": 5.0, "centre_eV": -2.53, "lower_mark_eV": -4.1, "upper_mark_eV": -0.7}}, "shares_within_0.3_eV_of_the_valence_band_top_percent": {"S 3p": 57, "Mn 3d": 35, "Sc 3d": 4, "the rest": 4}, "shares_within_0.3_eV_of_the_conduction_band_bottom_percent": {"Sc 3d": 54, "Mn 3d": 32, "S 3p": 8, "the rest": 6}, "shares_of_the_highest_filled_state_percent": {"S 3p": 63, "Mn 3d": 31, "Sc 3d": 3, "the rest": 4}, "shares_of_the_lowest_empty_state_percent": {"Sc 3d": 63, "Mn 3d": 26, "S 3p": 6, "the rest": 5}}, "ground_state": {"method": "r²SCAN", "program": "our DFT code", "energy_above_hull_meV_per_atom": 24, "magnetic_order": "antiferromagnetic"}, "notes_on_the_results": {"notes": ["Part of Sc 3d lies far down, among the s bands, which pull its lower mark down to −8.9 eV, and can pull its centre too, which comes out at −2.80 eV, so neither is given as a value.", "The highest energy at which K 3p holds most of the states is −13.41 eV, and the next band begins 0.15 eV above that.", "The remaining notes are on the crystal's structure and ground state.", "Without a U, the gap in r²SCAN of a compound with moments on an open d shell can be several times too narrow."]}, "run_times": {"this_property": ["Our DFT code, r²SCAN single point with density of states (24 atoms, 48 k-points, 384-point k-mesh for the density of states, spin-polarised): 2.8 min on 16 vCPUs (Intel Xeon)."]}}